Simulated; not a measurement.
{"formula": "SrTiO3", "space_group": "P2_1/m", "property": "band gap under pressure", "method": {"name": "r²SCAN, from cells of slightly less and more volume with the shape and atoms relaxed, at 0 K", "program": "dft", "known_error": "In our tests of r²SCAN on nine mostly stiff crystals without moments, the gap's dE/d ln V was on average 1.0 eV from the measured one and its dE/dP 7 meV per GPa, though a soft crystal's error per GPa can be many times that."}, "notes": ["The remaining notes are on the crystal's structure and ground state.", "In a wide-gap oxide of Ti, V, Nb, Ta, Mo or W, the gap in r²SCAN is typically 0 to 15% below the measured edge of absorption, by our tests."], "caution": "Some of these results are doubtful; see the notes after them.", "structure": {"cell": {"a": 5.807, "b": 3.863, "c": 7.85, "beta": 111.88}, "sites": [["Sr", "2e", 0.0531, 0.25, 0.3073], ["Ti", "2e", 0.4811, 0.25, 0.8385], ["O", "2e", 0.1928, 0.25, 0.6422], ["O", "2e", 0.5648, 0.25, 0.1097], ["O", "2e", 0.7456, 0.25, 0.7814]], "relaxed_in": "r²SCAN", "starting_structure": "a calculated one from the Open Quantum Materials Database"}, "values": {"gap_slope_with_pressure_meV_per_GPa": 39.8, "gap_slope_with_log_volume_eV": -2.76, "least_direct_gap_slope_with_log_volume_eV": null, "hydrostatic_bulk_modulus_GPa": 69.3}, "measured": ["Measured on SrTiO3 (cubic perovskite, Pm-3m): bulk modulus 174 GPa (adiabatic).", "Measured on SrTiO3 (perovskite, Pm-3m): bulk modulus 174 GPa (isotropic aggregate).", "Measured on SrTiO3 (perovskite, cubic, Pm-3m): bulk modulus 174.1 GPa (298 K, adiabatic, from single-crystal elastic constants, ultrasonic pulse)."], "ground_state": {"method": "r²SCAN", "program": "dft", "energy_above_hull_meV_per_atom": 82, "band_gap_eV": 4.49, "magnetic_order": "none"}, "notes_on_the_results": {"notes": ["With 2% less and more volume (steps of 0.02 in ln V), and the shape and atoms relaxed, the pressure changes by +1.34 and −1.43 GPa, which is a bulk modulus of 69.3 GPa. Each 1% of volume changes a by 0.33%, b by −0.05% and c by 0.72%, and the angles too.", "The r²SCAN gap changes by +54 meV when squeezed and by −56 meV when stretched, so dE/d ln V is −2.76 eV and dE/dP is 39.8 meV per GPa.", "The least direct gap changes by +11 meV when squeezed and by −24 meV when stretched. Those make no single slope. The squeezed side alone gives a dE/d ln V of −0.54 eV and the stretched side −1.20, and neither counts as a result.", "The remaining notes are on the crystal's structure and ground state.", "The crystal lies 82 meV per atom above another structure of this formula, one from the Materials Project in space group I4/mcm."]}, "run_times": {"this_property": ["r²SCAN relaxation in a fixed cell, 9 runs (10 atoms, 240 k-points): from 8 s (2 steps) to 24 s (5 steps) on 16 vCPUs (AMD EPYC), summing to 2.1 min.", "r²SCAN single point with band energies, 3 runs (10 atoms, 60 k-points): from 8 s (bands at 61 k-points) to 8 s (bands at 64 k-points) on 4 vCPUs (AMD EPYC), summing to 24 s.", "Together these used 35 vCPU-minutes."]}}